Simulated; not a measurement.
{"formula": "CdO", "space_group": "P3m1", "property": "Seebeck coefficient against doping and temperature", "of": {"carriers": "electrons"}, "method": {"name": "Boltzmann equation at a constant relaxation time, on r²SCAN's bands with spin–orbit coupling", "program": "The DFT code and BoltzTraP2 26.3.1", "known_error": "In our tests on six undoped semimetals at 300 K, it had the wrong sign in four, and missed the measured coefficients by 9 to 177 μV/K. In later tests with the DFT code on ScAs and WSi₂, whose bands overlap by over 1 eV, it had the right signs, and missed their small coefficients by up to 7 μV/K. In our tests on 18 doped crystals with gaps under 1 eV in r²SCAN, it missed 76 measured coefficients by 24 μV/K in the median, and nine in ten by under 100. Our checks add no k-points between the lines that a note describes, so a value can occasionally be off by several times what they show, above all where many bands cross near an edge, as in a supercell."}, "notes": ["The undoped values hang on the gap, and the coefficient above all on the assumption that electrons and holes have the same relaxation time.", "Each mass is that of one parabolic band with as many electrons and the same conductivity or Seebeck coefficient. Those are of the electrons alone, and count the undoped crystal's own among them.", "The values without an axis are for grains of all orientations side by side.", "While one sign of carrier conducts, the coefficient depends on how the relaxation time changes with energy, and not on its length. The second set of values has scattering in proportion to the density of states, which in doped crystals missed measurements by more, nearly always falling short, and sometimes had the wrong sign.", "Doping only moves the Fermi level in the static crystal's bands, which is crude at 10²¹ per cm³. Phonon drag and polarons are left out, and whether the crystal can be so doped or so heated isn't calculated.", "The remaining notes are on the crystal's structure and ground state.", "The gap of an oxide of Zn, Cd, In or tetravalent Sn in r²SCAN is often half the real one."], "caution": "Some of these results are doubtful; see the notes after them.", "structure": {"cell": {"a": 3.618, "c": 17.248}, "sites": [["Cd", "1a", 0, 0, 0], ["Cd", "1a", 0, 0, 0.3329], ["Cd", "1a", 0, 0, 0.6662], ["Cd", "1b", "1/3", "2/3", 0.1667], ["Cd", "1b", "1/3", "2/3", 0.4991], ["Cd", "1c", "2/3", "1/3", 0.8329], ["O", "1a", 0, 0, 0.2051], ["O", "1a", 0, 0, 0.5379], ["O", "1a", 0, 0, 0.8716], ["O", "1b", "1/3", "2/3", 0.0389], ["O", "1b", "1/3", "2/3", 0.3713], ["O", "1c", "2/3", "1/3", 0.7051]], "relaxed_in": "r²SCAN", "starting_structure": "a calculated one from the Alexandria database"}, "values": {"net_doping_per_cm3": [1e+18, 1e+19, 1e+20, 1e+21], "seebeck_coefficient_microvolt_per_K": {"300 K": [-132, -58, null, null], "600 K": [-116, -105, null, null], "900 K": [-103, -108, -70, null]}, "seebeck_coefficient_with_scattering_by_density_of_states_microvolt_per_K": {"300 K": [-61, -8, null, null], "600 K": [-53, -27, null, null], "900 K": [-45, -36, -9, null]}, "seebeck_coefficient_by_axis_microvolt_per_K": {"a": {"300 K": [-129, -57, null, null], "600 K": [-108, -102, null, null], "900 K": [-94, -102, -72, null]}, "c": {"300 K": [-140, -61, null, null], "600 K": [-136, -112, null, null], "900 K": [-126, -122, -65, null]}}, "conductivity_over_relaxation_time_1e18_per_ohm_m_s": {"300 K": [0.41, 2.2, null, null], "600 K": [1.2, 2.2, null, null], "900 K": [2.7, 3.2, 11, null]}, "conductivity_over_relaxation_time_by_axis_1e18_per_ohm_m_s": {"a": {"300 K": [0.44, 2.3, null, null], "600 K": [1.3, 2.3, null, null], "900 K": [2.9, 3.4, 11, null]}, "c": {"300 K": [0.34, 1.9, null, null], "600 K": [1.1, 2.0, null, null], "900 K": [2.4, 2.9, 10, null]}}, "undoped_seebeck_coefficient_microvolt_per_K": {"300 K": -159, "600 K": -115, "900 K": -102}, "undoped_seebeck_coefficient_with_scattering_by_density_of_states_microvolt_per_K": {"300 K": -107, "600 K": -57, "900 K": -46}, "undoped_seebeck_coefficient_by_axis_microvolt_per_K": {"a": {"300 K": -152, "600 K": -106, "900 K": -92}, "c": {"300 K": -179, "600 K": -138, "900 K": -126}}, "undoped_conductivity_over_relaxation_time_1e18_per_ohm_m_s": {"300 K": 0.21, "600 K": 1.2, "900 K": 2.7}, "undoped_conductivity_over_relaxation_time_by_axis_1e18_per_ohm_m_s": {"a": {"300 K": 0.23, "600 K": 1.2, "900 K": 2.8}, "c": {"300 K": 0.17, "600 K": 1.0, "900 K": 2.4}}, "undoped_carriers_of_each_sign_per_cm3": {"300 K": 5.1e+17, "600 K": 4.8e+18, "900 K": 1.5e+19}, "fermi_level_above_the_conduction_band_bottom_eV": {"300 K": [0.06, 0.2, null, null], "600 K": [0.12, 0.19, null, null], "900 K": [0.19, 0.22, 0.5, null]}, "conductivity_mass_in_electron_masses": {"300 K": [0.079, 0.13, null, null], "600 K": [0.12, 0.14, null, null], "900 K": [0.17, 0.18, 0.27, null]}, "seebeck_mass_in_electron_masses": {"300 K": [0.058, 0.091, null, null], "600 K": [0.087, 0.1, null, null], "900 K": [0.12, 0.12, 0.17, null]}, "highest_power_factor_over_relaxation_time_1e10_W_per_m_K2_s": {"300 K": null, "600 K": null, "900 K": 5.4}, "doping_at_that_power_factor_per_cm3": {"300 K": null, "600 K": null, "900 K": 7e+19}, "seebeck_coefficient_at_that_power_factor_microvolt_per_K": {"300 K": null, "600 K": null, "900 K": -83}, "with_a_coefficient_of_at_least_100_microvolt_per_K": {"highest_power_factor_over_relaxation_time_1e10_W_per_m_K2_s": {"300 K": 0.75, "600 K": 2.5, "900 K": 5.0}, "doping_at_that_power_factor_per_cm3": {"300 K": 2e+18, "600 K": 1e+19, "900 K": 3e+19}, "seebeck_coefficient_at_that_power_factor_microvolt_per_K": {"300 K": -100, "600 K": -101, "900 K": -100}}, "gap_of_these_bands_eV": 0.1}, "ground_state": {"method": "r²SCAN", "program": "dft", "energy_above_hull_meV_per_atom": 84, "magnetic_order": "none"}, "notes_on_the_results": {"notes": ["The undoped crystal's own electrons and holes change the coefficient by 10 μV/K or more up to 10¹⁸ per cm³ at 300 K, up to 10¹⁸ at 600 K and up to 10¹⁹ at 900 K, and the second set's often at heavier doping and lower temperature too. Those values hang on the gap, and on giving electrons and holes the same relaxation time. r²SCAN usually makes a gap too narrow. HSE06 gives these bands a gap of 1.04 eV.", "The bands have a gap of 0.10 eV, against a gap of 0.12 eV without spin–orbit coupling. A narrow gap or an overlap can change much with the method, and these results with it.", "The sums count the calculated bands' states within 1.2 eV of the band edges, with BoltzTraP2's limit on the Fermi function's argument (fd._FD_XMAX) set to 60. For the second set, our script finds the mean squared velocity at each energy in bins of 0.005 meV, on up to eight randomly shifted k-meshes.", "BoltzTraP2 interpolated the bands from 164 k-points that symmetry leaves distinct, and misses further points near the edges by about 2 meV. The crystal's lattice planes lie up to 17.2 Å apart, so each k-point near a band edge was put on a line of 12 across the zone, at right angles to those planes. As a check, the sums were repeated with lines of half as many, and with a Fourier series that is smoother from one line to the next, and on a coarser mesh of the interpolated bands, each time with other random shifts. That changes the given tables of Seebeck coefficients and conductivities by 5% or less, with a coefficient's size taken as at least 86 μV/K and at most 500. Any that it changes by over 5%, or doesn't give, is null, as is an axis's coefficient wherever its conductivity is. So is any mass or power factor that rests on one, or itself changes by over 10%, or whose best doping isn't settled.", "A null Seebeck coefficient at one doping is where the Fermi level would lie over 0.5 eV beyond the gap, which wasn't calculated.", "The highest power factor is sought among the dopings of 10¹⁷ to 10²¹ per cm³ that give the coefficient the carriers' own sign, and leave the Fermi level within 0.5 eV of the gap. At 900 K its coefficient is under 100 μV/K in size, so the carriers' own conduction of heat would leave a poor thermoelectric.", "The remaining notes are on the crystal's structure and ground state.", "The crystal lies 84 meV per atom above another structure of this formula, a measured one (COD 9006671) in space group Fm-3m."]}, "run_times": {"this_property": ["r²SCAN+SOC single point with band energies, 4 runs (12 atoms, 144 k-points): from 20 s (bands at 4 k-points) to 26 s (bands at 36 k-points) on 16 vCPUs (Intel Xeon), summing to 93 s.", "r²SCAN+SOC single point with band energies (12 atoms, 144 k-points, bands at 117 k-points): 2.1 min on 4 vCPUs (Intel Xeon).", "BoltzTraP2, band interpolation and Boltzmann transport, 4 runs (12 atoms, 32 bands): from 86 s to 2.7 min (both of those: 164 irreducible k-points) on 4 vCPUs (AMD EPYC), summing to 8.4 min.", "Together these used 67 vCPU-minutes."]}}